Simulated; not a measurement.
{"formula": "BaSrAg2S2F2", "space_group": "P4mm", "property": "dielectric response", "method": {"name": "r²SCAN perturbation theory, at 0 K", "program": "dft", "known_error": "In our tests against measurements, in r²SCAN, electronic permittivities under 5, in transition metals' compounds, were typically 10% off (4 crystals), and static ones under 20 were 4% off (85, mostly measured at room temperature)."}, "notes": ["The indices and the reflectance, at normal incidence, hold well below the gap and above the vibrations, and the polarisability is by Clausius and Mossotti's relation. A single permittivity is a mean over directions, and the single index and the reflectance follow from the mean electronic permittivity. The principal indices are listed lowest first, and the birefringence is their spread.", "Tensors have x along a and y in the plane of a and b, and a Born tensor is that of the atom at its site's listed position, with a row for each direction of the field. An element's sites are numbered in the structure's order.", "The listed frequencies are harmonic, at Γ and transverse, with each degenerate set given once. Stability away from Γ wasn't calculated.", "The static permittivity is for a cell that keeps its shape, so it leaves out any part from a piezoelectric strain.", "The remaining notes are on the crystal's structure and ground state.", "r²SCAN puts Cu's and Ag's filled d levels too high, so such a compound's gap is typically 0.6 to 1.1 eV too narrow, and can close."], "caution": "Some of these results are doubtful; see the notes after them.", "values": {"static_permittivity": 17.5, "electronic_permittivity": 4.7, "ionic_permittivity": 12.8, "refractive_index": 2.17, "principal_refractive_indices": [2.009, 2.242, 2.242], "birefringence": 0.234, "reflectance_below_the_gap": 0.136, "electronic_polarisability_Å3_per_formula_unit": 21.1, "static_permittivity_tensor": [[20.3, 0, 0], [0, 20.3, 0], [0, 0, 11.9]], "electronic_permittivity_tensor": [[5.03, 0, 0], [0, 5.03, 0], [0, 0, 4.04]], "born_charges_e": [{"site": "Ag", "mean": 0.97, "tensor": [[1.22, 0, 0], [0, 1.15, 0], [0, 0, 0.56]]}, {"site": "Ba", "mean": 2.91, "tensor": [[2.7, 0, 0], [0, 2.7, 0], [0, 0, 3.31]]}, {"site": "Sr", "mean": 2.85, "tensor": [[2.69, 0, 0], [0, 2.69, 0], [0, 0, 3.16]]}, {"site": "S1", "mean": -2.16, "tensor": [[-2.49, 0, 0], [0, -2.49, 0], [0, 0, -1.51]]}, {"site": "S2", "mean": -2.24, "tensor": [[-2.54, 0, 0], [0, -2.54, 0], [0, 0, -1.63]]}, {"site": "F", "mean": -1.65, "tensor": [[-1.45, 0, 0], [0, -1.28, 0], [0, 0, -2.22]]}], "infrared_active_frequencies_cm-1": [39, 86, 90, 97, 126, 152, 167, 186, 217, 251, 280, 305], "permittivity_that_each_adds": [2.74, 0.0, 0.34, 0.52, 5.73, 0.0, 1.91, 0.03, 1.15, 0.0, 0.0, 0.36], "other_optical_frequencies_cm-1": [60, 222], "highest_polar_longitudinal_frequency_cm-1": 366}, "structure": {"cell": {"a": 4.155, "c": 9.253}, "sites": [["Ag", "2c", 0.5, 0, 0], ["Ba", "1a", 0, 0, 0.3447], ["Sr", "1b", 0.5, 0.5, 0.666], ["S", "1a", 0, 0, 0.8176], ["S", "1b", 0.5, 0.5, 0.1862], ["F", "2c", 0.5, 0, 0.5192]], "relaxed_in": "r²SCAN", "starting_structure": "a calculated one from the Open Quantum Materials Database"}, "ground_state": {"method": "r²SCAN", "program": "dft", "energy_above_hull_meV_per_atom": 6, "magnetic_order": "none"}, "notes_on_the_results": {"notes": ["The k-mesh may be coarse for the vibrations. It wasn't refined further, since a small error in their forces would change the static permittivity by under 4%.", "Of the 12.8 that the ions add to the mean permittivity, 5.73 comes from the vibration at 126 cm⁻¹ (kinetic energy 80% S and 13% Ba), 2.74 from that at 39 cm⁻¹ (60% Ag, 20% Ba and 12% Sr) and 1.91 from that at 167 cm⁻¹ (68% S, 13% F and 12% Ag). The polar vibrations' mean frequency, weighted by what each adds and taken over inverse squares, is 74 cm⁻¹.", "The lowest optical vibration's kinetic energy is 60% Ag, 20% Ba and 12% Sr, and the highest one's 75% F and 17% S."]}, "run_times": {"this_property": ["r²SCAN DFPT Γ-point phonons, permittivity and Born charges with their ground state (8 atoms, 100 k-points, further k-points of its own for the field's response): 49 s on 16 vCPUs (Intel Xeon)."]}}